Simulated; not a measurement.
{"step": "CoCl2* → CoCl* + Cl*", "covered_by": "Si*, 18 in the cell, or 16.1 a nm²", "face": "CoSi₂(111)", "about": "Part of a network of reactions for the thermal atomic layer deposition of CoSi2 on itself. The slab was cut from the crystal at rev-vdW-DF2's lattice (a = 5.349 Å), and is 10.7 Å thick, with its lowest 50% of atoms held and Si outermost. In rev-vdW-DF2 it had the lowest surface energy of 18 endings of 9 low-index faces that aren't polar, each in its smallest cell, at chemical potentials midway between those of the film's equilibria with its two neighbouring solids. In rev-vdW-DF2's tests of this slab with Cl, CO and an adatom, a finer k-mesh than the energies' moved an energy of adsorption by up to 0.02 eV (1.6%), a wider cell (where the site was the same) by 0.01 eV (1.2%), and more held layers by 0.09 eV (7.5%), where the percentages are of those energies' mean size.", "method": "Plane-wave PAW DFT in our DFT code. rev-vdW-DF2 made the structures and vibrations, from starts that learned potentials proposed, and r²SCAN+rVV10, optB88-vdW and RPBE are single points on those structures. optB88-vdW is close kin to rev-vdW-DF2, so their agreement shows little. RPBE has no dispersion, so it binds large fragments too weakly, to the slab and to each other. A star marks what is adsorbed. Energies are electronic, with no zero-point energy unless they say so. PET-MAD ran with D3 dispersion. The slab is Co36Si72, with its lowest 54 atoms held, in a cell of 1.12 nm² by 30 Å, with a dipole correction. Its k-mesh is 2×2 shifted for structures and 3×3 shifted for energies, which are extrapolated from a Gaussian smearing of 0.2 eV. Each energy had a search for lower electronic states. rev-vdW-DF2's also tested for a magnet, and the other methods have spin only where it found one. In a bond or a structure the slab's atoms are marked (s) and the layer's (l), and z is from the slab's highest atom under the layer alone. Atoms count as bonded within 1.22 times the sum of their covalent radii plus 0.1 Å, and hollows of different stacking aren't told apart. Wavenumbers are with the slab held still, so by the reduced mass the stretch of a bond to one of its atoms is too low, by up to about half where that atom is much the lighter. The layer is held still too, so the stretch of a heavy atom's bond to one of its light atoms can be several times too low. The layer serves as the surface. Its atoms stay near their places in the lowest arrangement found in which all touch the slab, and none of the slab's moves by over about 1.8 Å. Each energy is taken against that layer alone. Whatever the equation names is added to the whole layer. Whether such a layer would form, or last at a process's temperature, isn't tested here. Each reactant and product is at its lowest found, in a cell of its own with the whole layer.", "the_layer_alone_in_rev-vdW-DF2": {"copies_by_their_bonds": {"Si to 1 Si": 9, "Si to 1 Co and 3 Si": 9}, "contacts_of_bonding_length_between_copies": {"Si–Si": 27}}, "search": "The learned potential PET-MAD began 18 scans and 40 guesses with the bonds half made, and refined the lowest. DFT tried 2 of its lowest paths, and a lower one may exist. Moves between sites are taken to be faster than the step.", "known_errors": ["Against 15 barriers of small molecules on Ru, Rh, Ir and NiAl, derived from measurements (three are those of functionals that match molecular beams, one of them RPBE), the mean absolute error was 0.41 eV (46% of the mean size) in rev-vdW-DF2, 0.50 (55%) in r²SCAN+rVV10, 0.35 (39%) in optB88-vdW and 0.16 (18%) in RPBE. On average rev-vdW-DF2 put the 7 from the gas 0.56 eV (77%) too low, the 5 splittings on the surface 0.29 eV (31%) too low and the 3 recombinations 0.28 eV (22%) too high. In rev-vdW-DF2, 29 differences between them of over 0.2 eV (0.87 on average) were 58% off, and 86% had the right sign. So rev-vdW-DF2 missed our pass mark (0.2 eV and 25%, with differences under 50% off and 85% right in sign). RPBE met it. Trends between faces are barely tested. No measured case had a halogen, a precursor or a large ligand, or was on Mo or a silicide.", "In all 26 whole reactions that were checked against tabulated enthalpies (of metal halides, carbonyls and RuO₄), all four methods put the way from the gaseous precursor to the film too far uphill, by a mean 1.6 to 1.9 eV a molecule (47% to 57% of the mean size). Their spread doesn't show this error, and how it's shared among the steps is unknown.", "That check is of clean faces. Among spectators only two values were checked, water's binding among O on Ru and CO's barrier to burning among O on Rh (with 0.44 of a layer, against the measured 0.5), and the mean absolute error was 0.18 eV (20% of the mean size) in rev-vdW-DF2, 0.33 (37%) in r²SCAN+rVV10, 0.18 (21%) in optB88-vdW and 0.27 (30%) in RPBE. These are too few for a pass.", "A lower arrangement may exist. A fragment that is no step's reactant has seldom had such a start.", "Of 161 random states and tops on covered faces, a search twice as long from another seed found one lower by over 0.1 eV for 29 (18%), by 1.12 eV at most, and only a higher one for 25. It found one for 1 of the 2 that had none.", "In 14 random cases with no spin in the narrower cells, VASP's r²SCAN+rVV10 gave the saddles' heights over their two ends within 0.008 eV of this program's on average (1.0% of their mean size), and 0.04 eV at worst."], "outcome": "The top is a saddle that was converged on DFT's forces, with a negative curvature along its mode. DFT relaxations from its two sides gave the structures before and after it. Those could stop at 0.05 eV/Å, so either may be a shelf and no true minimum.", "top_above_the_reactants_eV": {"covered": {"rev-vdW-DF2": 0.78, "r²SCAN+rVV10": 0.92, "optB88-vdW": 0.77, "RPBE": 0.79, "range": "0.15 eV, 18% of their mean size (0.15 eV without RPBE)"}, "clean": {"rev-vdW-DF2": 0.24, "r²SCAN+rVV10": 0.3, "optB88-vdW": 0.26, "RPBE": 0.31}}, "top_above_the_free_molecule_eV": {"covered": {"rev-vdW-DF2": -2.66, "r²SCAN+rVV10": -1.93, "optB88-vdW": -2.52, "RPBE": -1.46, "range": "1.20 eV, 56% of their mean size (0.73 eV without RPBE)", "signs": "agree"}, "clean": {"rev-vdW-DF2": -3.31, "r²SCAN+rVV10": -2.69, "optB88-vdW": -3.11, "RPBE": -2.06}}, "top_above_the_products_eV": {"covered": {"rev-vdW-DF2": 0.97, "r²SCAN+rVV10": 1.11, "optB88-vdW": 0.99, "RPBE": 1.04, "range": "0.14 eV, 14% of their mean size (0.14 eV without RPBE)"}, "clean": {"rev-vdW-DF2": 0.3, "r²SCAN+rVV10": 0.37, "optB88-vdW": 0.3, "RPBE": 0.36}}, "reaction_energy_eV": {"covered": {"rev-vdW-DF2": -0.19, "r²SCAN+rVV10": -0.18, "optB88-vdW": -0.22, "RPBE": -0.25, "range": "0.07 eV, 33% of their mean size (0.04 eV without RPBE)", "signs": "agree"}, "clean": {"rev-vdW-DF2": -0.06, "r²SCAN+rVV10": -0.07, "optB88-vdW": -0.04, "RPBE": -0.05}}, "rise_of_the_top_from_the_clean_face_eV": {"rev-vdW-DF2": 0.66, "r²SCAN+rVV10": 0.75, "optB88-vdW": 0.59, "RPBE": 0.6, "range": "0.16 eV, 25% of their mean size (0.16 eV without RPBE)", "signs": "agree"}, "rates": {"about": "By transition-state theory, at kT/h over the highest in free energy of the top and the two sides, with no tunnelling, diffusion or count of equivalent paths. Where two fragments meet, a constant is per site, and is to be multiplied by both coverages. The adsorbate's atoms vibrate harmonically on a rigid slab, with imaginary modes and those under 50 cm⁻¹ raised to that, which understates the entropy of what is loosely bound. They leave out the layer's own vibrations and the entropy of its arrangements.", "°C": [200, 300, 400], "forward": {"rev-vdW-DF2_zero_point_change_to_the_top_eV": -0.02, "rev-vdW-DF2_prefactor_over_the_top_at_300_°C_per_s": "5.0e+12", "log10_rate_constant_per_s": {"rev-vdW-DF2": [4.6, 6.0, 7.0], "r²SCAN+rVV10": [3.0, 4.7, 5.9], "optB88-vdW": [4.6, 6.1, 7.1], "RPBE": [4.4, 5.9, 6.9], "range": [1.6, 1.4, 1.2], "range_without_RPBE": [1.6, 1.4, 1.2]}}, "backward": {"rev-vdW-DF2_zero_point_change_to_the_top_eV": -0.02, "rev-vdW-DF2_prefactor_over_the_top_at_300_°C_per_s": "3.8e+12", "log10_rate_constant_per_s": {"rev-vdW-DF2": [2.4, 4.2, 5.5], "r²SCAN+rVV10": [1.0, 3.0, 4.5], "optB88-vdW": [2.2, 4.1, 5.3], "RPBE": [1.6, 3.6, 4.9], "range": [1.4, 1.2, 1.0], "range_without_RPBE": [1.4, 1.2, 1.0]}}, "from_the_gas": {"about": "Of an ideal gas that is trapped at every collision, and then either leaves or takes this step, on 15 sites a nm².", "collisions_per_site_and_s_at_10_Pa": [7100.0, 6400.0, 5900.0], "log10_chance_per_collision": {"rev-vdW-DF2": [0.0, 0.0, 0.0], "r²SCAN+rVV10": [0.0, 0.0, 0.0], "optB88-vdW": [0.0, 0.0, 0.0], "RPBE": [0.0, 0.0, 0.0], "range": [0.0, 0.0, 0.0], "range_without_RPBE": [0.0, 0.0, 0.0]}}}, "in_rev-vdW-DF2": {"apart": {"CoCl2*": "Co to 4 Si; Cl to 1 Si (×2)", "CoCl*": "Co to 4 Si; Cl to 1 Si", "Cl*": "Cl to 1 Si"}, "along_the_path": {"before": {"eV_against_the_top_on_the_structures_mesh": -0.76, "parting_Co1–Cl2_Å": 2.35, "bonded": "Co to 4 Si; Cl to 1 Si (×2)"}, "top": {"eV_against_the_top_on_the_structures_mesh": 0.0, "parting_Co1–Cl2_Å": 2.62, "bonded": "Co to 4 Si; Cl to 1 Si (×2)"}, "after": {"eV_against_the_top_on_the_structures_mesh": -0.94, "parting_Co1–Cl2_Å": 4.66, "bonded": "Co to 4 Si; Cl to 1 Si (×2)"}}, "at_the_top": {"bonds_to_the_slab_Å": {"Co1–Si(l)": [2.12, 2.27, 2.27, 2.34], "Cl2–Si(l)": [2.43], "Cl3–Si(l)": [2.26]}, "own_bonds_Å": {"Co1–Cl2": 2.62, "Co1–Cl3": 2.32}, "bader_charge_e": -1.44, "bader_charges_e": {"Co1": -0.24, "Cl2": -0.58, "Cl3": -0.61}, "work_function_eV": {"the_layer_alone": 5.13, "with_it": 5.3}, "wavenumbers_cm-1": "123i 55 92 111 142 170 196 233 300", "structure_Å": "Co1 0.00 0.00 3.40; Cl2 2.04 1.16 4.56; Cl3 -1.58 -0.90 4.84; Si(l) -0.23 2.09 2.53; Si(l) -1.91 -1.10 2.61; Si(l) 1.69 -1.25 2.52; Si(l) -0.11 -0.06 1.28; Si(l) 3.39 1.96 2.71"}}, "doubts": ["Some of these results are doubtful; see the notes after them."], "notes_on_the_results": {"doubts": ["On PET-MAD 76 of 112 starts of CoCl2* broke up, so it may split as it lands. Its state is only the lowest that stayed whole."]}, "run_times": ["a search for a fragment's layers with the learned potential PET-MAD (134 atoms): 4,875 s on 16 vCPUs (AMD EPYC).", "anneals by molecular dynamics, and relaxations with a learned potential, and not DFT (126 atoms): 145 s on one shared H100.", "relaxations with a learned potential, and not DFT (126 atoms): 2 s on one shared H100.", "rev-vdW-DF2 relaxation of a slab in our DFT code, 3 runs (126 atoms): 55 to 87 s each on 16 vCPUs (AMD EPYC).", "rev-vdW-DF2 single point on a slab in our DFT code, with a search for lower electronic states, 4 runs (126 to 129 atoms): 33 to 592 s each on 16 vCPUs (AMD EPYC, Intel Xeon).", "a search for a fragment's poses with the learned potential PET-MAD (129 atoms): 1,507 s on 16 vCPUs (AMD EPYC).", "a search for a step's saddles with the learned potential PET-MAD (129 atoms): 1,965 s on 16 vCPUs (AMD EPYC).", "rev-vdW-DF2 search for a saddle and its ends in our DFT code, with the learned potential PET-MAD choosing the steps (129 atoms): 2,907 s on 16 vCPUs (AMD EPYC).", "r²SCAN+rVV10 single point on a slab in our DFT code, with a search for lower electronic states, 2 runs (126 to 129 atoms): 190 to 220 s each on 16 vCPUs (AMD EPYC).", "optB88-vdW single point on a slab in our DFT code, with a search for lower electronic states, 2 runs (126 to 129 atoms): 55 to 64 s each on 16 vCPUs (AMD EPYC).", "RPBE single point on a slab in our DFT code, with a search for lower electronic states, 2 runs (126 to 129 atoms): 48 to 60 s each on 16 vCPUs (AMD EPYC).", "rev-vdW-DF2 force constants of an adsorbate by finite differences in our DFT code (129 atoms): 307 s on 16 vCPUs (AMD EPYC)."]}